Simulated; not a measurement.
{"material": "amorphous Ti₂Y₂O₇ on monolayer MoS₂", "family": "amorphous insulators on monolayer channels", "design": {"channel": "MoS2", "host": "Y", "guest": "Ti", "share": 0.5, "nitrogen": 0}, "what": "one cell of amorphous Ti₂Y₂O₇", "formula": "Ti18Y18O63", "method": "Quenched from the melt with the learned potential PET-MAD, which also gave the vibrations, and relaxed with its cell in r²SCAN (our DFT code). The gap with vibrations is from one snapshot, so its difference from the gap at rest is noisy. A gap is at Γ. It passes over one filled level for every 20 anions, and up to as many empty ones that are spread over fewer than ten atoms. The optical permittivity is from r²SCAN in VASP.", "check_against_measurements": {"summary": "This method failed its check, against 20 barriers for holes by photoemission on MoS₂ and WS₂ of one or more layers. A change of insulator was 1.31 eV off (root mean square), where 0.5 was allowed and predicting no change gives 1.28. The values were 1.0 eV off, and the worst, one each of TiO₂ and ZnO, 2.5 eV. Three changes of channel on silica were 0.95 eV off, against 0.57. Six conduction edges by internal photoemission were from 0.4 eV too low to 1.4 eV too high. These figures are from before hydrogen was tethered to the anions in the melt. The channel's gap, which the barrier for electrons subtracts, is unchecked, as are the density, the permittivity and the bonds.", "properties": {}}, "caveats": ["By our own rule, a cell is partly crystallised if its cations' strongest Bragg peak is over half a perfect crystal's. Glassy ones have 0.15 to 0.4 of it, and some lie between.", "The hybrid's gaps of these glasses can miss those of real films by about 2 eV either way. Silica's is 9.9 eV against a measured 8.9 (Afanas'ev and Stesmans, 2000)."], "quench_ps": 13.8, "partly_crystallised": false, "density_g_cm3": 4.411, "optical_permittivity_zz": 4.347, "gap_ev": {"r2scan": 3.625, "hse06": 4.834, "dielectric_dependent_pbe0": 5.412, "dielectric_dependent_pbe0_with_vibrations": 5.051}, "cations": {"Ti": {"anions_around": 5.389, "median_bond_angstrom": 1.919}, "Y": {"anions_around": 6.944, "median_bond_angstrom": 2.321}}, "largest_force_left_ev_angstrom": 0.015, "structure_from_learned_potential": {"lattice_angstrom": [[11.132, 0.0, 0.0], [0.0, 11.132, 0.0], [0.0, 0.0, 11.132]], "sites_fractional": [["Y", 0.2398, 0.4093, 0.8998], ["Y", 0.497, 0.3201, 0.8023], ["O", 0.1392, 0.6147, 0.2848], ["Ti", 0.6871, 0.4861, 0.6285], ["Ti", 0.173, 0.6117, 0.1283], ["O", 0.1085, 0.843, 0.4671], ["Y", 0.1714, 0.1636, 0.3331], ["Ti", 0.947, 0.1451, 0.159], ["O", 0.0009, 0.7248, 0.6572], ["O", 0.3352, 0.2344, 0.9053], ["Y", 0.003, 0.108, 0.8406], ["O", 0.1655, 0.3556, 0.3383], ["O", 0.3512, 0.1847, 0.2054], ["Ti", 0.5092, 0.7122, 0.2497], ["O", 0.4431, 0.4547, 0.955], ["O", 0.592, 0.3258, 0.621], ["O", 0.0632, 0.4525, 0.6479], ["Y", 0.2792, 0.1052, 0.0383], ["O", 0.7602, 0.1819, 0.4752], ["O", 0.0599, 0.956, 0.9948], ["Ti", 0.3322, 0.6282, 0.6946], ["Y", 0.4466, 0.8692, 0.7613], ["O", 0.0759, 0.3015, 0.8636], ["O", 0.4259, 0.6784, 0.8413], ["O", 0.3662, 0.9641, 0.6129], ["O", 0.9354, 0.4966, 0.3998], ["O", 0.2999, 0.0103, 0.3883], ["O", 0.4107, 0.3746, 0.4149], ["Ti", 0.0399, 0.5836, 0.7387], ["O", 0.2284, 0.4589, 0.0986], ["Y", 0.0122, 0.4281, 0.2322], ["O", 0.8744, 0.9602, 0.2036], ["Ti", 0.789, 0.5595, 0.3515], ["O", 0.9601, 0.1315, 0.3275], ["Ti", 0.0218, 0.8859, 0.6012], ["Y", 0.3791, 0.3948, 0.2257], ["Y", 0.5932, 0.2971, 0.4175], ["Y", 0.0471, 0.6503, 0.4508], ["O", 0.0226, 0.5745, 0.0827], ["Ti", 0.7906, 0.0769, 0.3608], ["O", 0.8879, 0.0906, 0.0124], ["O", 0.3362, 0.4495, 0.7138], ["Y", 0.8439, 0.6034, 0.9967], ["Y", 0.6232, 0.7803, 0.5166], ["Ti", 0.7796, 0.8266, 0.2658], ["Y", 0.2533, 0.4021, 0.5226], ["O", 0.8081, 0.5045, 0.2008], ["O", 0.5057, 0.1188, 0.4512], ["O", 0.8144, 0.3985, 0.6621], ["O", 0.657, 0.6811, 0.3211], ["O", 0.9666, 0.2131, 0.667], ["O", 0.1727, 0.5995, 0.8304], ["O", 0.6175, 0.8707, 0.187], ["O", 0.501, 0.7093, 0.0725], ["O", 0.4036, 0.5975, 0.2601], ["O", 0.4645, 0.8238, 0.3687], ["Y", 0.3044, 0.8115, 0.4932], ["Ti", 0.6402, 0.8236, 0.0229], ["O", 0.688, 0.4728, 0.4513], ["O", 0.5836, 0.3731, 0.2235], ["Y", 0.1381, 0.8165, 0.8678], ["O", 0.6815, 0.4827, 0.0079], ["O", 0.7198, 0.9244, 0.3922], ["O", 0.3653, 0.9416, 0.1412], ["O", 0.6817, 0.7059, 0.9076], ["O", 0.1057, 0.1702, 0.1364], ["O", 0.6614, 0.2274, 0.0342], ["O", 0.081, 0.9606, 0.734], ["O", 0.8279, 0.0401, 0.7823], ["O", 0.2591, 0.7787, 0.7052], ["O", 0.3002, 0.9295, 0.9097], ["O", 0.8079, 0.7677, 0.1065], ["O", 0.5943, 0.5011, 0.7771], ["O", 0.4502, 0.704, 0.5997], ["O", 0.5186, 0.9018, 0.947], ["O", 0.8323, 0.2573, 0.854], ["O", 0.234, 0.74, 0.0415], ["Ti", 0.3755, 0.8339, 0.0257], ["Ti", 0.3601, 0.0905, 0.5158], ["O", 0.6125, 0.1543, 0.8081], ["O", 0.743, 0.9417, 0.9604], ["O", 0.7278, 0.6472, 0.6146], ["O", 0.2417, 0.2024, 0.528], ["Ti", 0.9025, 0.9085, 0.03], ["O", 0.8704, 0.9118, 0.5826], ["Ti", 0.7042, 0.3633, 0.1178], ["Ti", 0.9579, 0.3478, 0.7514], ["Y", 0.7872, 0.8458, 0.7621], ["Ti", 0.5429, 0.5754, 0.9145], ["O", 0.8768, 0.2931, 0.1539], ["O", 0.9309, 0.785, 0.9088], ["O", 0.6203, 0.8845, 0.6776], ["O", 0.6755, 0.1315, 0.2673], ["Ti", 0.734, 0.1348, 0.9186], ["O", 0.2307, 0.6094, 0.544], ["O", 0.8724, 0.7192, 0.3564], ["Y", 0.495, 0.0205, 0.2758], ["Y", 0.7561, 0.1924, 0.6647], ["O", 0.9295, 0.5206, 0.835]]}, "structure_after_r2scan": {"lattice_angstrom": [[11.001, -0.035, 0.456], [-0.035, 10.396, 0.294], [0.456, 0.294, 11.45]], "sites_fractional": [["Y", 0.2226, 0.4093, 0.9138], ["Y", 0.473, 0.2826, 0.7915], ["O", 0.1641, 0.6862, 0.2684], ["Ti", 0.6805, 0.4756, 0.659], ["Ti", 0.1482, 0.624, 0.1296], ["O", 0.0991, 0.914, 0.4621], ["Y", 0.1609, 0.1226, 0.3538], ["Ti", 0.9256, 0.145, 0.146], ["O", 0.9688, 0.7667, 0.6341], ["O", 0.308, 0.2251, 0.9281], ["Y", 0.0173, 0.11, 0.8315], ["O", 0.1795, 0.3452, 0.3198], ["O", 0.3325, 0.1475, 0.2145], ["Ti", 0.4965, 0.6879, 0.2576], ["O", 0.4304, 0.4364, 0.0069], ["O", 0.5887, 0.3303, 0.6271], ["O", 0.0717, 0.4485, 0.6328], ["Y", 0.253, 0.0689, 0.0527], ["O", 0.7438, 0.2227, 0.4649], ["O", 0.0784, 0.9593, 0.9786], ["Ti", 0.3732, 0.6305, 0.7309], ["Y", 0.4766, 0.9496, 0.7636], ["O", 0.0615, 0.3145, 0.856], ["O", 0.4508, 0.6678, 0.8585], ["O", 0.3999, 0.1254, 0.6795], ["O", 0.9525, 0.5212, 0.3866], ["O", 0.323, 0.0135, 0.4348], ["O", 0.3908, 0.3421, 0.4892], ["Ti", 0.0581, 0.6104, 0.6862], ["O", 0.193, 0.4558, 0.1083], ["Y", 0.0049, 0.3889, 0.243], ["O", 0.898, 0.9414, 0.1912], ["Ti", 0.7906, 0.556, 0.3606], ["O", 0.9565, 0.1773, 0.3197], ["Ti", 0.0002, 0.9468, 0.6059], ["Y", 0.3597, 0.364, 0.194], ["Y", 0.5821, 0.3418, 0.4249], ["Y", 0.03, 0.7228, 0.4104], ["O", 0.9887, 0.5835, 0.1251], ["Ti", 0.8064, 0.099, 0.3837], ["O", 0.8885, 0.0831, 0.9993], ["O", 0.3489, 0.4509, 0.7573], ["Y", 0.8584, 0.5753, 0.9882], ["Y", 0.6297, 0.7568, 0.5147], ["Ti", 0.7602, 0.8415, 0.2554], ["Y", 0.2133, 0.4185, 0.4869], ["O", 0.7671, 0.4233, 0.2713], ["O", 0.514, 0.1408, 0.4352], ["O", 0.8171, 0.3888, 0.6508], ["O", 0.6545, 0.6679, 0.2935], ["O", 0.98, 0.2121, 0.66], ["O", 0.1802, 0.6238, 0.7829], ["O", 0.6136, 0.8828, 0.1762], ["O", 0.5069, 0.6838, 0.084], ["O", 0.4169, 0.5427, 0.2919], ["O", 0.4555, 0.8033, 0.375], ["Y", 0.2969, 0.8159, 0.5106], ["Ti", 0.6475, 0.8067, 0.0284], ["O", 0.6798, 0.5217, 0.4831], ["O", 0.5519, 0.3122, 0.2325], ["Y", 0.1635, 0.828, 0.8474], ["O", 0.6841, 0.4646, 0.0445], ["O", 0.6947, 0.9439, 0.3727], ["O", 0.3566, 0.8926, 0.1411], ["O", 0.695, 0.6783, 0.9186], ["O", 0.0929, 0.156, 0.1432], ["O", 0.6443, 0.2028, 0.0303], ["O", 0.1145, 0.9744, 0.7093], ["O", 0.8784, 0.9899, 0.7342], ["O", 0.3237, 0.8165, 0.6986], ["O", 0.3191, 0.9315, 0.9109], ["O", 0.8032, 0.7555, 0.101], ["O", 0.6047, 0.4535, 0.8169], ["O", 0.4585, 0.6526, 0.59], ["O", 0.5341, 0.8906, 0.9446], ["O", 0.8271, 0.232, 0.8344], ["O", 0.2337, 0.7099, 0.006], ["Ti", 0.3854, 0.8066, 0.0138], ["Ti", 0.366, 0.1616, 0.5273], ["O", 0.6166, 0.115, 0.803], ["O", 0.7574, 0.9261, 0.9407], ["O", 0.7214, 0.6498, 0.6543], ["O", 0.1998, 0.2045, 0.518], ["Ti", 0.9112, 0.8945, 0.0193], ["O", 0.8781, 0.0221, 0.5123], ["Ti", 0.6967, 0.3119, 0.1473], ["Ti", 0.9565, 0.3578, 0.7367], ["Y", 0.7851, 0.7975, 0.7632], ["Ti", 0.5575, 0.5357, 0.952], ["O", 0.8939, 0.3143, 0.1012], ["O", 0.9521, 0.7717, 0.9088], ["O", 0.6343, 0.8873, 0.6571], ["O", 0.7558, 0.1532, 0.2274], ["Ti", 0.7261, 0.1195, 0.9204], ["O", 0.167, 0.6472, 0.5316], ["O", 0.8352, 0.7403, 0.3762], ["Y", 0.4805, 0.0181, 0.293], ["Y", 0.7744, 0.1633, 0.6486], ["O", 0.9354, 0.5445, 0.798]]}, "run_times": ["r²SCAN and HSE06 on the channel in our DFT code, 2 runs (3 to 12 atoms): 8 to 30 s each on 16 vCPUs (AMD EPYC, Intel Xeon).", "melt, quench and vibrations of the glass with PET-MAD, 6 runs (99 atoms): 2,020 to 2,360 s each on 4 vCPUs (AMD EPYC).", "r²SCAN relaxation of the glass in our DFT code, 6 runs (99 atoms): 101 to 805 s each on 16 vCPUs (AMD EPYC, Intel Xeon).", "levels of the glass in our DFT code, once with HSE06 and twice with dielectric-dependent PBE0, 6 runs (99 atoms): 215 to 1,195 s each on 16 vCPUs (AMD EPYC, Intel Xeon).", "melt and quench of the film with PET-MAD, 16 runs (122 atoms): 1,054 to 2,323 s each on 4 vCPUs (AMD EPYC, Intel Xeon).", "relaxation of the sheet on the film with PET-MAD and D3, 16 runs (158 atoms): 390 to 633 s each on 4 vCPUs (AMD EPYC, Intel Xeon).", "r²SCAN+rVV10 relaxation of the stack in our DFT code, 16 runs (158 atoms): 59 to 191 s each on 16 vCPUs (AMD EPYC, Intel Xeon)."]}